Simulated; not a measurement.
{"material": "amorphous SiO₂/largely crystalline HfO₂ with an oxide layer of 75% B and 25% Lu", "family": "dipole layers between amorphous silica and largely crystalline hafnia", "design": {"dopant": "Lu", "codopant": "B", "share": 75}, "added_cations_1e14_per_cm2": {"B": 5.44, "Lu": 1.81}, "method": "Learned potentials made this structure. NEP89 quenched the two films, and PET-MAD relaxed them, and then, with every mass set to 25 u, melted the middle of the stack at 5000 K, held it at 3200 K for 4.5 ps, cooled it to 1400 K in 9 ps and then to 100 K, and relaxed it. r²SCAN at 500 eV (PAW, Γ point, dipole correction) then relaxed it for up to 12 steps, towards 0.12 eV/Å. Atoms tagged 0 stayed where the potentials put them, and those tagged 2 moved as one body. The undoped stacks' and crystalline oxides' values were calculated beforehand in the DFT code, with the same PAW files. A threshold shift is the vacuum step of a blank, which is the same stack with a layer of HfO₂, less this stack's.", "check_against_measurements": "This method missed its check: for six elements, differences between mean shifts were 0.32 V off, where 0.25 was allowed and predicting no change gives 0.44. That supports a large change's direction, and not its size. The other quantities are unchecked. No measured shift was compared for B. No measured shift was compared for Lu.", "limits": "There is no silicon channel, gate metal or fixed charge, and the layer was put at the interface by hand. The potentials have no explicit long-range electrostatics. PET-MAD's energies favour large dipoles more than r²SCAN's do, so it probably exaggerates differences between layers. The slab's free faces can set its gap. The melt's height is fixed by an assumed volume for each oxide, which the added thickness mostly repeats.", "note": "This is one small glass. Its step scatters from glass to glass by 0.6 to 1.2 V, depending on the layer, so only the mean of many is a prediction. A state's shares are as the DFT code divides it among the atoms, and another division would give other shares.", "zero_of_the_shifts": "The blank only adds HfO₂ to HfO₂, which should shift nothing, yet its vacuum step lies 0.26 ± 0.05 V from that of the stack with no layer, for an unknown cause. So the zero of these shifts is unsure by about that much, and those from the blank were mostly more negative than the measured ones. This layer's mean shift is negative from the blank and positive from the stack with no layer, so the calculation doesn't show which way it moves a threshold.", "threshold_shift_of_all_cells_V": {"mean": -0.133, "standard_error": 0.079, "cells": 128, "mean_from_the_stack_with_no_layer": 0.132}, "r2SCAN": {"vacuum_step_hafnia_less_silica_eV": -1.777, "slab_gap_eV": 3.639, "highest_filled_state_shares": {"Si": 0.08, "O": 0.92, "Hf": 0.0, "B": 0.0, "Lu": 0.0}, "lowest_empty_state_shares": {"Si": 0.0, "O": 0.39, "Hf": 0.6, "B": 0.0, "Lu": 0.0}, "threshold_shift_V": 0.297, "largest_force_left_eV_per_angstrom": 0.106, "dopants": {"B": {"effective_coordination_number": 2.92, "oxygen_bond_angstrom": 1.369, "share_of_its_oxygens_on_Si": 0.2, "share_of_its_oxygens_on_Hf": 0.6}, "Lu": {"effective_coordination_number": 5.06, "oxygen_bond_angstrom": 2.195, "share_of_its_oxygens_on_Si": 0.0, "share_of_its_oxygens_on_Hf": 0.92}}, "Si_O_Si_bridges": 44, "oxygens_on_one_Si": 7, "O_O_bonds": 0}, "structure_from_the_learned_potentials": {"cell_angstrom": [10.5, 10.5, 29.0], "elements": "Si O Si O O O O O O Si O O Si O O O Si O O O Si O O O Si O O O O O Si O Si Si Si Si Si Si O O O O O Si Si O O O Si O O Si O Si Si O O Si O Si O O O O Si O O O O O Si O O Hf O O O O O O O O Hf Hf O Hf O O Hf O O O O O O O O O Hf Hf Hf Hf Hf Hf Hf O Hf O O O O O Hf Hf Hf Hf O O O Hf O O O Hf O O O Hf O O O O O Hf Hf O O O O Hf O Hf O O B B O O O O O O O B O Lu O O O B O Lu B B", "tags": "00101001100001000111111100000101000011100011011011010110011001000110111021122122111211212121211222121211122111121121221122221122221212211212122111111111111111111111", "positions_angstrom": [[4.132, 8.754, 6.016], [2.688, 8.373, 5.314], [8.525, 7.286, 11.714], [7.721, 10.191, 6.377], [6.963, 7.141, 12.281], [3.812, 10.216, 6.624], [1.936, 1.716, 6.135], [3.906, 3.15, 10.129], [2.112, 9.336, 12.207], [5.612, 3.394, 6.728], [0.353, 2.418, 8.224], [10.269, 0.332, 6.73], [8.254, 7.881, 8.552], [9.3, 3.086, 10.33], [8.756, 3.938, 7.987], [3.432, 5.638, 8.434], [9.342, 2.672, 8.818], [1.718, 1.6, 12.748], [1.824, 6.759, 12.24], [5.476, 1.042, 9.859], [2.844, 7.942, 11.784], [5.582, 5.39, 10.316], [7.836, 1.078, 11.215], [1.346, 6.008, 9.866], [0.407, 1.832, 6.686], [3.043, 1.366, 8.404], [9.001, 9.326, 8.534], [4.945, 4.82, 6.305], [0.233, 7.231, 5.636], [9.724, 6.12, 11.632], [9.237, 6.753, 6.074], [3.122, 7.888, 10.147], [8.638, 3.799, 6.36], [2.546, 6.866, 9.059], [3.883, 5.871, 6.879], [1.753, 7.31, 6.162], [0.816, 5.764, 11.41], [6.258, 0.655, 11.253], [3.275, 0.71, 11.014], [9.83, 2.774, 5.859], [2.514, 5.866, 5.984], [5.71, 3.415, 8.332], [0.504, 5.214, 16.568], [0.76, 2.899, 12.872], [7.04, 8.724, 6.158], [5.664, 1.608, 12.47], [9.777, 2.304, 12.649], [8.46, 1.379, 8.34], [5.013, 4.194, 9.589], [9.097, 8.32, 12.83], [4.424, 7.41, 6.904], [5.853, 8.306, 12.559], [5.634, 8.903, 5.354], [6.449, 2.832, 13.227], [8.57, 2.481, 11.62], [9.16, 6.843, 7.697], [8.917, 5.226, 5.646], [3.903, 1.54, 9.807], [8.218, 7.546, 10.12], [3.354, 1.25, 6.836], [6.888, 8.104, 7.68], [1.045, 4.215, 11.952], [7.098, 3.296, 6.063], [4.581, 2.198, 6.324], [8.854, 0.055, 7.49], [0.831, 3.336, 14.435], [6.089, 9.58, 11.534], [1.863, 7.658, 7.781], [7.41, 3.522, 12.115], [4.316, 7.784, 12.428], [2.696, 0.335, 12.484], [8.114, 7.74, 5.412], [9.144, 1.538, 23.631], [4.741, 9.92, 15.286], [7.921, 4.998, 20.096], [6.335, 1.536, 23.682], [9.145, 5.04, 23.629], [5.112, 4.913, 19.11], [1.405, 3.287, 21.87], [3.9, 8.536, 23.632], [4.05, 1.21, 16.275], [0.195, 8.599, 15.668], [8.856, 3.247, 19.567], [10.439, 10.285, 23.258], [5.25, 7.059, 17.347], [3.899, 3.365, 19.559], [3.895, 1.543, 23.627], [2.726, 5.204, 20.033], [7.772, 1.537, 22.158], [5.447, 8.448, 19.623], [3.936, 6.786, 21.673], [2.922, 8.461, 20.0], [9.151, 8.538, 23.632], [1.751, 1.85, 16.11], [7.923, 1.525, 20.163], [3.892, 5.04, 23.633], [6.334, 5.036, 23.683], [3.93, 3.294, 21.672], [6.209, 1.484, 17.452], [5.189, 6.787, 23.258], [6.901, 8.605, 17.966], [2.524, 5.038, 22.157], [1.472, 1.388, 18.354], [9.173, 6.62, 19.549], [4.23, 6.82, 19.565], [6.655, 3.287, 21.869], [10.442, 6.787, 23.254], [5.951, 8.914, 14.063], [7.702, 0.067, 18.067], [4.999, 1.685, 19.055], [0.155, 10.207, 18.23], [9.181, 3.286, 21.675], [1.41, 5.325, 18.31], [9.013, 8.818, 14.799], [7.772, 5.037, 22.158], [4.091, 10.111, 19.414], [9.184, 10.286, 21.674], [1.086, 5.038, 23.68], [6.487, 0.64, 15.555], [9.131, 0.022, 19.49], [1.085, 1.536, 23.686], [6.341, 8.538, 23.684], [6.658, 10.286, 21.866], [5.184, 3.287, 23.256], [8.364, 8.611, 19.837], [5.432, 3.788, 14.03], [6.66, 6.788, 21.872], [5.192, 10.285, 23.256], [1.408, 10.288, 21.87], [3.935, 10.284, 21.675], [3.5, 3.27, 15.27], [9.185, 6.788, 21.672], [7.556, 2.226, 14.248], [2.527, 8.538, 22.158], [2.521, 1.538, 22.159], [2.67, 1.461, 20.021], [10.238, 3.014, 16.508], [1.411, 6.789, 21.864], [7.484, 2.98, 18.1], [10.435, 3.286, 23.258], [10.348, 1.856, 19.426], [7.777, 8.537, 22.159], [1.092, 8.536, 23.681], [0.422, 7.154, 18.688], [4.866, 3.489, 15.249], [0.75, 2.749, 15.635], [3.643, 0.136, 13.791], [2.972, 6.794, 17.737], [7.714, 6.738, 18.26], [2.66, 10.264, 18.042], [5.602, 3.404, 16.398], [3.607, 8.33, 16.038], [2.356, 3.375, 18.233], [3.14, 2.096, 15.853], [10.28, 4.742, 19.263], [6.784, 4.968, 17.469], [8.62, 4.834, 16.412], [7.67, 8.381, 16.174], [5.297, 9.948, 17.565], [3.992, 7.38, 16.916], [8.737, 0.264, 14.784], [1.332, 8.62, 17.358], [9.869, 4.434, 16.444], [7.635, 1.004, 14.841]]}, "structure_after_r2SCAN": {"cell_angstrom": [10.5, 10.5, 29.0], "elements": "Si O Si O O O O O O Si O O Si O O O Si O O O Si O O O Si O O O O O Si O Si Si Si Si Si Si O O O O O Si Si O O O Si O O Si O Si Si O O Si O Si O O O O Si O O O O O Si O O Hf O O O O O O O O Hf Hf O Hf O O Hf O O O O O O O O O Hf Hf Hf Hf Hf Hf Hf O Hf O O O O O Hf Hf Hf Hf O O O Hf O O O Hf O O O Hf O O O O O Hf Hf O O O O Hf O Hf O O B B O O O O O O O B O Lu O O O B O Lu B B", "tags": "00101001100001000111111100000101000011100011011011010110011001000110111021122122111211212121211222121211122111121121221122221122221212211212122111111111111111111111", "positions_angstrom": [[4.132, 8.754, 6.016], [2.688, 8.373, 5.314], [8.502, 7.274, 11.69], [7.721, 10.191, 6.377], [6.955, 7.119, 12.299], [3.812, 10.216, 6.624], [1.936, 1.716, 6.135], [3.942, 3.126, 10.154], [2.071, 9.308, 12.175], [5.612, 3.394, 6.728], [0.353, 2.418, 8.224], [10.269, 0.332, 6.73], [8.254, 7.881, 8.552], [9.307, 3.068, 10.329], [8.756, 3.938, 7.987], [3.432, 5.638, 8.434], [9.342, 2.672, 8.818], [1.589, 1.559, 12.655], [1.811, 6.726, 12.222], [5.46, 0.99, 9.84], [2.821, 7.918, 11.772], [5.567, 5.41, 10.299], [7.815, 1.052, 11.206], [1.325, 6.021, 9.841], [0.407, 1.832, 6.686], [3.043, 1.366, 8.404], [9.001, 9.326, 8.534], [4.945, 4.82, 6.305], [0.233, 7.231, 5.636], [9.703, 6.113, 11.618], [9.237, 6.753, 6.074], [3.122, 7.881, 10.146], [8.638, 3.799, 6.36], [2.546, 6.866, 9.059], [3.883, 5.871, 6.879], [1.753, 7.31, 6.162], [0.791, 5.758, 11.374], [6.239, 0.614, 11.235], [3.244, 0.692, 10.99], [9.83, 2.774, 5.859], [2.514, 5.866, 5.984], [5.71, 3.415, 8.332], [0.478, 5.229, 16.42], [0.696, 2.902, 12.798], [7.04, 8.724, 6.158], [5.629, 1.569, 12.443], [9.681, 2.369, 12.666], [8.46, 1.379, 8.34], [5.025, 4.186, 9.598], [9.086, 8.358, 12.742], [4.424, 7.41, 6.904], [5.827, 8.276, 12.548], [5.634, 8.903, 5.354], [6.369, 2.863, 13.126], [8.514, 2.477, 11.586], [9.16, 6.843, 7.697], [8.917, 5.226, 5.646], [3.902, 1.522, 9.8], [8.181, 7.535, 10.11], [3.354, 1.25, 6.836], [6.888, 8.104, 7.68], [1.013, 4.196, 11.866], [7.098, 3.296, 6.063], [4.581, 2.198, 6.324], [8.854, 0.055, 7.49], [0.817, 3.371, 14.344], [6.077, 9.542, 11.521], [1.863, 7.658, 7.781], [7.312, 3.514, 11.978], [4.29, 7.752, 12.421], [2.616, 0.324, 12.433], [8.114, 7.74, 5.412], [9.077, 1.597, 23.479], [4.684, 9.969, 15.21], [7.851, 5.058, 19.937], [6.268, 1.594, 23.529], [9.078, 5.099, 23.477], [5.048, 4.974, 18.982], [1.338, 3.346, 21.718], [3.833, 8.595, 23.48], [4.042, 1.31, 16.18], [0.208, 8.749, 15.525], [8.787, 3.307, 19.413], [10.372, 10.344, 23.106], [5.2, 7.117, 17.191], [3.831, 3.419, 19.411], [3.828, 1.602, 23.475], [2.655, 5.252, 19.891], [7.705, 1.596, 22.006], [5.376, 8.503, 19.484], [3.869, 6.845, 21.52], [2.847, 8.516, 19.836], [9.084, 8.598, 23.48], [1.722, 1.87, 15.991], [7.859, 1.592, 20.017], [3.825, 5.099, 23.481], [6.267, 5.095, 23.53], [3.863, 3.353, 21.52], [6.135, 1.562, 17.304], [5.122, 6.846, 23.106], [6.867, 8.674, 17.826], [2.457, 5.097, 22.004], [1.402, 1.447, 18.221], [9.113, 6.678, 19.394], [4.174, 6.878, 19.428], [6.588, 3.346, 21.717], [10.375, 6.846, 23.102], [5.893, 8.908, 14.042], [7.633, 0.142, 17.939], [4.937, 1.736, 18.925], [0.117, 10.248, 18.125], [9.114, 3.345, 21.523], [1.347, 5.382, 18.167], [9.012, 8.914, 14.68], [7.705, 5.096, 22.006], [4.037, 10.171, 19.267], [9.117, 10.344, 21.522], [1.018, 5.097, 23.527], [6.443, 0.682, 15.432], [9.064, 0.087, 19.338], [1.018, 1.595, 23.533], [6.274, 8.598, 23.532], [6.591, 10.345, 21.714], [5.117, 3.346, 23.104], [8.297, 8.67, 19.689], [5.325, 3.84, 13.861], [6.593, 6.847, 21.719], [5.125, 10.344, 23.104], [1.341, 10.346, 21.718], [3.868, 10.343, 21.523], [3.42, 3.328, 15.133], [9.118, 6.848, 21.52], [7.47, 2.337, 14.193], [2.46, 8.597, 22.006], [2.454, 1.597, 22.007], [2.594, 1.532, 19.883], [10.207, 3.027, 16.403], [1.344, 6.848, 21.712], [7.396, 3.037, 17.96], [10.368, 3.345, 23.106], [10.274, 1.915, 19.275], [7.71, 8.596, 22.007], [1.024, 8.595, 23.529], [0.356, 7.207, 18.514], [4.781, 3.576, 15.095], [0.722, 2.77, 15.53], [3.55, 0.172, 13.75], [2.927, 6.821, 17.605], [7.661, 6.804, 18.108], [2.622, 10.35, 17.898], [5.524, 3.528, 16.238], [3.518, 8.388, 15.935], [2.309, 3.427, 18.084], [3.103, 2.157, 15.738], [10.219, 4.804, 19.118], [6.731, 5.024, 17.349], [8.591, 4.859, 16.314], [7.705, 8.477, 16.076], [5.242, 9.998, 17.418], [3.934, 7.427, 16.787], [8.678, 0.35, 14.606], [1.324, 8.682, 17.232], [9.84, 4.452, 16.322], [7.574, 1.083, 14.723]]}, "run_times": ["melt and quench of 2 cells with the learned potential PET-MAD, 64 runs (164 atoms): 1,990 to 3,538 s each on 4 vCPUs (AMD EPYC, Intel Xeon).", "r²SCAN relaxation, 128 runs (164 atoms): 103 to 1,039 s each on 16 vCPUs (AMD EPYC, Intel Xeon).", "HSE06 single point, 4 runs (164 atoms): 439 to 869 s each on 16 vCPUs (AMD EPYC, Intel Xeon)."]}